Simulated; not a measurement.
{"material": "amorphous SiO₂/largely crystalline HfO₂ with an oxide layer of 50% Ag and 50% Mg", "family": "dipole layers between amorphous silica and largely crystalline hafnia", "design": {"dopant": "Mg", "codopant": "Ag", "share": 50}, "added_cations_1e14_per_cm2": {"Ag": 3.63, "Mg": 3.63}, "method": "Learned potentials made this structure. NEP89 quenched the two films, and PET-MAD relaxed them, and then, with every mass set to 25 u, melted the middle of the stack at 5000 K, held it at 3200 K for 4.5 ps, cooled it to 1400 K in 9 ps and then to 100 K, and relaxed it. r²SCAN at 500 eV (PAW, Γ point, dipole correction) then relaxed it for up to 12 steps, towards 0.12 eV/Å. Atoms tagged 0 stayed where the potentials put them, and those tagged 2 moved as one body. The undoped stacks' and crystalline oxides' values were calculated beforehand in the DFT code, with the same PAW files. A threshold shift is the vacuum step of a blank, which is the same stack with a layer of HfO₂, less this stack's.", "check_against_measurements": "This method missed its check: for six elements, differences between mean shifts were 0.32 V off, where 0.25 was allowed and predicting no change gives 0.44. That supports a large change's direction, and not its size. The other quantities are unchecked. No measured shift was compared for Ag.", "limits": "There is no silicon channel, gate metal or fixed charge, and the layer was put at the interface by hand. The potentials have no explicit long-range electrostatics. PET-MAD's energies favour large dipoles more than r²SCAN's do, so it probably exaggerates differences between layers. The slab's free faces can set its gap. The melt's height is fixed by an assumed volume for each oxide, which the added thickness mostly repeats.", "note": "This is one small glass. Its step scatters from glass to glass by 0.6 to 1.2 V, depending on the layer, so only the mean of many is a prediction. A state's shares are as the DFT code divides it among the atoms, and another division would give other shares.", "zero_of_the_shifts": "The blank only adds HfO₂ to HfO₂, which should shift nothing, yet its vacuum step lies 0.26 ± 0.05 V from that of the stack with no layer, for an unknown cause. So the zero of these shifts is unsure by about that much, and those from the blank were mostly more negative than the measured ones.", "threshold_shift_of_all_cells_V": {"mean": -0.776, "standard_error": 0.081, "cells": 123, "mean_from_the_stack_with_no_layer": -0.506}, "r2SCAN": {"vacuum_step_hafnia_less_silica_eV": -2.828, "slab_gap_eV": 1.712, "highest_filled_state_shares": {"Si": 0.02, "O": 0.44, "Hf": 0.0, "Ag": 0.53, "Mg": 0.0}, "lowest_empty_state_shares": {"Si": 0.0, "O": 0.39, "Hf": 0.61, "Ag": 0.0, "Mg": 0.0}, "threshold_shift_V": 1.432, "largest_force_left_eV_per_angstrom": 0.534, "dopants": {"Ag": {"effective_coordination_number": 3.22, "oxygen_bond_angstrom": 2.318, "share_of_its_oxygens_on_Si": 1.0, "share_of_its_oxygens_on_Hf": 0.08}, "Mg": {"effective_coordination_number": 3.49, "oxygen_bond_angstrom": 1.977, "share_of_its_oxygens_on_Si": 0.77, "share_of_its_oxygens_on_Hf": 0.31}}, "Si_O_Si_bridges": 41, "oxygens_on_one_Si": 14, "O_O_bonds": 0}, "structure_from_the_learned_potentials": {"cell_angstrom": [10.5, 10.5, 28.0], "elements": "Si O O Si O O O O O O O O O O Si O O O O Si O Si O Si O O O Si O O Si O Si Si O O O O O Si O O Si Si Si Si Si O O O O O O Si Si O O O Si Si Si Si O O O O O O Si Si O O O O Hf O O Hf Hf O O Hf O O O O O Hf Hf O O Hf Hf O O Hf O O O O O Hf O O O Hf Hf Hf O O Hf O O O Hf O O O O O O O O Hf O Hf Hf Hf Hf O O O O O O O O Hf Hf Hf Hf O O O Ag O Mg O O O Mg Ag O Ag O Mg Mg Ag", "tags": "10011111001101001000000010101101100110010001010000011001001111001111100122122122222111111222112121112121222112121222112211221121211122121222111111111111111111", "positions_angstrom": [[5.833, 5.594, 9.72], [6.033, 1.217, 6.155], [3.886, 8.082, 8.47], [0.625, 4.922, 14.682], [1.459, 1.03, 12.301], [0.118, 6.381, 15.329], [0.055, 0.64, 9.124], [6.854, 6.777, 10.017], [4.447, 2.524, 7.881], [1.002, 2.716, 5.118], [9.481, 0.303, 12.448], [6.417, 4.136, 10.232], [8.086, 0.843, 7.84], [1.483, 7.837, 9.594], [3.244, 1.565, 8.411], [6.092, 9.52, 7.687], [10.246, 6.817, 11.332], [9.304, 9.105, 7.889], [6.905, 5.936, 5.883], [1.547, 9.244, 5.722], [5.449, 5.414, 8.134], [9.769, 4.477, 8.35], [0.288, 3.91, 7.25], [2.596, 6.413, 5.844], [7.852, 2.062, 11.237], [10.462, 9.365, 5.442], [8.358, 10.11, 10.129], [6.982, 0.121, 6.857], [4.285, 5.464, 13.2], [2.872, 3.253, 12.081], [2.14, 1.703, 5.732], [8.713, 6.824, 13.352], [3.82, 5.106, 14.702], [4.805, 9.402, 8.658], [7.857, 9.764, 5.788], [8.728, 3.441, 9.16], [2.363, 6.81, 11.872], [8.753, 5.523, 7.66], [1.642, 5.239, 5.246], [2.814, 1.73, 11.625], [5.622, 3.816, 5.982], [9.032, 7.354, 5.826], [8.516, 5.862, 6.096], [8.131, 0.474, 11.557], [4.952, 2.414, 6.33], [0.498, 10.298, 12.71], [9.152, 8.893, 6.254], [4.192, 6.049, 5.825], [2.104, 0.169, 5.18], [2.278, 7.878, 5.14], [9.487, 4.816, 5.235], [2.818, 1.727, 9.962], [0.94, 9.036, 11.817], [5.515, 5.344, 6.498], [2.284, 7.912, 8.222], [5.368, 9.467, 10.132], [2.138, 6.531, 7.4], [2.01, 1.713, 7.369], [9.201, 0.014, 8.723], [1.135, 7.597, 11.132], [9.472, 5.791, 12.327], [7.896, 3.577, 10.565], [3.814, 0.082, 8.248], [1.738, 9.137, 7.325], [0.231, 5.025, 9.5], [8.56, 4.656, 11.61], [4.45, 5.856, 10.594], [4.037, 0.855, 12.231], [3.981, 6.536, 11.996], [0.465, 4.179, 5.66], [3.65, 2.209, 5.383], [4.728, 7.903, 12.42], [7.303, 10.16, 22.816], [2.055, 3.148, 22.833], [7.386, 8.432, 18.775], [2.056, 10.153, 22.821], [4.499, 6.645, 22.882], [2.2, 8.44, 18.806], [5.928, 3.149, 21.342], [9.743, 3.152, 22.879], [7.303, 3.156, 22.809], [0.683, 10.154, 21.349], [9.744, 6.656, 22.873], [1.087, 5.032, 17.327], [1.196, 8.55, 17.081], [9.237, 1.432, 17.219], [4.004, 4.548, 17.992], [5.272, 3.198, 17.191], [7.693, 4.943, 18.755], [2.055, 6.656, 22.832], [4.499, 3.143, 22.877], [0.685, 3.155, 21.358], [2.308, 5.075, 18.802], [8.811, 3.187, 18.957], [10.068, 4.903, 21.064], [4.976, 10.367, 17.361], [2.092, 8.401, 20.87], [0.862, 10.14, 19.212], [6.975, 10.097, 12.217], [1.295, 0.832, 16.959], [7.34, 8.403, 20.864], [10.229, 6.687, 17.334], [10.066, 8.405, 21.058], [0.91, 6.738, 19.196], [2.094, 4.906, 20.876], [8.598, 8.404, 22.446], [3.347, 1.396, 22.455], [7.683, 1.447, 18.718], [3.434, 6.897, 18.595], [7.341, 4.911, 20.86], [2.25, 1.234, 18.673], [4.498, 10.146, 22.88], [8.695, 6.865, 18.743], [9.744, 10.154, 22.872], [8.594, 1.404, 22.444], [7.338, 1.404, 20.858], [0.11, 4.967, 13.153], [6.215, 6.608, 19.242], [10.067, 1.407, 21.06], [4.812, 1.397, 21.058], [3.916, 10.019, 15.828], [3.918, 1.786, 17.758], [4.817, 4.9, 21.067], [3.347, 8.395, 22.455], [6.267, 3.148, 19.107], [5.055, 6.488, 17.438], [8.595, 4.903, 22.447], [10.134, 10.108, 17.44], [5.929, 10.149, 21.347], [1.264, 3.077, 18.986], [2.237, 4.866, 14.739], [8.685, 10.034, 18.83], [2.091, 1.408, 20.87], [4.815, 8.397, 21.064], [3.46, 9.979, 18.711], [7.305, 6.655, 22.826], [5.919, 8.4, 17.326], [0.686, 6.654, 21.355], [5.934, 6.65, 21.352], [3.35, 4.897, 22.46], [10.245, 3.299, 17.331], [0.039, 3.584, 15.401], [6.214, 10.227, 19.211], [6.424, 4.974, 17.16], [6.697, 7.253, 12.958], [4.232, 6.34, 15.675], [9.755, 8.016, 14.577], [6.401, 1.403, 17.08], [9.211, 8.473, 16.569], [4.609, 3.763, 15.312], [5.066, 9.789, 12.005], [4.491, 2.23, 13.813], [0.554, 9.711, 14.271], [0.278, 2.439, 10.199], [9.096, 4.96, 17.24], [7.096, 8.605, 10.302], [2.042, 9.938, 15.575], [1.823, 4.47, 10.728]]}, "structure_after_r2SCAN": {"cell_angstrom": [10.5, 10.5, 28.0], "elements": "Si O O Si O O O O O O O O O O Si O O O O Si O Si O Si O O O Si O O Si O Si Si O O O O O Si O O Si Si Si Si Si O O O O O O Si Si O O O Si Si Si Si O O O O O O Si Si O O O O Hf O O Hf Hf O O Hf O O O O O Hf Hf O O Hf Hf O O Hf O O O O O Hf O O O Hf Hf Hf O O Hf O O O Hf O O O O O O O O Hf O Hf Hf Hf Hf O O O O O O O O Hf Hf Hf Hf O O O Ag O Mg O O O Mg Ag O Ag O Mg Mg Ag", "tags": "10011111001101001000000010101101100110010001010000011001001111001111100122122122222111111222112121112121222112121222112211221121211122121222111111111111111111", "positions_angstrom": [[5.857, 5.687, 9.673], [6.033, 1.217, 6.155], [3.886, 8.082, 8.47], [0.782, 5.048, 14.319], [1.819, 0.879, 12.526], [0.295, 6.514, 14.953], [0.067, 0.679, 9.14], [6.966, 6.808, 9.892], [4.447, 2.524, 7.881], [1.002, 2.716, 5.118], [9.66, 0.652, 12.172], [6.343, 4.218, 10.276], [8.086, 0.843, 7.84], [1.49, 8.005, 9.598], [3.244, 1.565, 8.411], [6.092, 9.52, 7.687], [10.188, 6.913, 11.103], [9.304, 9.105, 7.889], [6.905, 5.936, 5.883], [1.547, 9.244, 5.722], [5.449, 5.414, 8.134], [9.769, 4.477, 8.35], [0.288, 3.91, 7.25], [2.596, 6.413, 5.844], [7.73, 2.13, 11.154], [10.462, 9.365, 5.442], [8.33, 10.127, 10.111], [6.982, 0.121, 6.857], [4.427, 5.489, 12.853], [3.051, 3.225, 12.056], [2.14, 1.703, 5.732], [8.737, 6.828, 13.185], [3.966, 5.121, 14.345], [4.805, 9.402, 8.658], [7.857, 9.764, 5.788], [8.654, 3.456, 9.075], [2.365, 6.931, 11.813], [8.753, 5.523, 7.66], [1.642, 5.239, 5.246], [3.008, 1.71, 11.593], [5.622, 3.816, 5.982], [9.032, 7.354, 5.826], [8.516, 5.862, 6.096], [8.157, 0.568, 11.507], [4.952, 2.414, 6.33], [0.506, 10.435, 12.678], [9.152, 8.893, 6.254], [4.192, 6.049, 5.825], [2.104, 0.169, 5.18], [2.278, 7.878, 5.14], [9.487, 4.816, 5.235], [2.752, 1.704, 9.946], [0.772, 9.009, 11.978], [5.515, 5.344, 6.498], [2.284, 7.912, 8.222], [5.563, 9.38, 10.045], [2.138, 6.531, 7.4], [2.01, 1.713, 7.369], [9.218, 0.057, 8.736], [1.096, 7.679, 11.106], [9.484, 5.85, 12.106], [7.844, 3.631, 10.472], [3.814, 0.082, 8.248], [1.738, 9.137, 7.325], [0.202, 4.923, 9.558], [8.535, 4.681, 11.513], [4.444, 6.092, 10.406], [4.339, 0.915, 11.939], [4.0, 6.702, 11.839], [0.465, 4.179, 5.66], [3.65, 2.209, 5.383], [4.737, 8.02, 12.369], [7.577, 10.327, 22.333], [2.329, 3.316, 22.35], [7.691, 8.576, 18.231], [2.329, 10.32, 22.338], [4.772, 6.813, 22.399], [2.413, 8.612, 18.31], [6.202, 3.316, 20.859], [10.016, 3.32, 22.396], [7.576, 3.323, 22.326], [0.956, 10.321, 20.866], [10.018, 6.823, 22.39], [1.312, 5.172, 16.897], [1.308, 8.674, 16.66], [9.461, 1.596, 16.744], [4.277, 4.69, 17.581], [5.505, 3.342, 16.706], [7.915, 5.076, 18.291], [2.329, 6.823, 22.349], [4.773, 3.311, 22.394], [0.958, 3.322, 20.875], [2.57, 5.247, 18.328], [9.057, 3.317, 18.532], [10.342, 5.07, 20.581], [5.22, 10.514, 16.877], [2.365, 8.568, 20.387], [1.11, 10.326, 18.722], [7.122, 10.338, 12.439], [1.529, 1.083, 16.494], [7.613, 8.57, 20.382], [10.443, 6.823, 16.957], [10.34, 8.572, 20.575], [1.169, 6.897, 18.752], [2.368, 5.073, 20.394], [8.871, 8.571, 21.964], [3.621, 1.563, 21.972], [7.932, 1.587, 18.232], [3.652, 7.071, 18.066], [7.615, 5.078, 20.377], [2.5, 1.392, 18.21], [4.772, 10.313, 22.397], [8.94, 6.97, 18.396], [10.018, 10.321, 22.389], [8.868, 1.571, 21.96], [7.612, 1.571, 20.375], [0.229, 5.063, 12.807], [6.452, 6.776, 18.77], [10.341, 1.574, 20.576], [5.085, 1.564, 20.575], [4.118, 10.265, 15.367], [4.18, 1.937, 17.336], [5.09, 5.067, 20.584], [3.621, 8.563, 21.972], [6.529, 3.298, 18.651], [5.302, 6.645, 16.96], [8.868, 5.07, 21.964], [10.364, 10.26, 16.849], [6.203, 10.317, 20.864], [1.515, 3.239, 18.558], [2.381, 4.956, 14.391], [8.965, 10.191, 18.311], [2.365, 1.576, 20.387], [5.089, 8.564, 20.581], [3.703, 10.125, 18.222], [7.578, 6.822, 22.343], [6.158, 8.555, 16.837], [0.959, 6.821, 20.872], [6.208, 6.817, 20.869], [3.624, 5.064, 21.977], [10.488, 3.43, 16.933], [0.193, 3.706, 15.015], [6.491, 10.367, 18.741], [6.663, 5.117, 16.685], [6.73, 7.301, 12.78], [4.396, 6.386, 15.276], [9.757, 8.12, 14.3], [6.645, 1.561, 16.603], [9.25, 8.525, 16.275], [4.786, 3.797, 14.868], [5.33, 9.82, 11.91], [5.57, 2.885, 12.623], [0.382, 9.988, 14.292], [0.29, 2.502, 10.225], [9.328, 5.094, 16.833], [7.262, 8.58, 9.454], [2.296, 10.517, 14.93], [1.972, 4.479, 10.68]]}, "run_times": ["melt and quench of 2 cells with the learned potential PET-MAD, 64 runs (158 atoms): 2,712 to 5,168 s each on 4 vCPUs (AMD EPYC, Intel Xeon).", "r²SCAN relaxation, 124 runs (158 atoms): 103 to 993 s each on 16 vCPUs (AMD EPYC, Intel Xeon).", "HSE06 single point, 3 runs (158 atoms): 887 to 1,082 s each on 16 vCPUs (Intel Xeon)."]}